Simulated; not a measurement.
{"formula": "Al(OH)2I·2H2O", "space_group": "C2/c", "property": "orbital make-up of the electronic states", "method": {"name": "r²SCAN+rVV10, with Löwdin's projections of the states", "program": "our DFT code", "known_error": "In our tests on 61 crystals, our DFT code and VASP agreed within 0.05 eV on a centre and 1 point on a share nine times in ten, but another choice of orbitals often changes a share by 10 to 60% of itself, and typically moves a centre by 0.1 eV, or by 0.3 for an early metal's d and 0.7 for a metal's p."}, "notes": ["Our DFT code projects the states on free atoms' orbitals, made orthogonal by Löwdin's method, and our own script averages over energy, so counts and shares are approximate.", "A shell's centre is the mean energy of the middle 80% of its filled states, over all its element's atoms, and its marks are the means around their 10% and 90% points. Its count includes its share of the bonds, so a formally empty shell has one too.", "What a shell has below the lowest energy that is counted, as in the 2s bands of N, O and F, is left out, so its count can be short.", "Energies are from the valence-band top, and states are counted down to −12 eV. A shell may have gaps between its marks, so its centre is a mean and needn't be a level. Weight in a distant band can pull a mark far out, and the centre too.", "The shares of the highest filled and the lowest empty state are means over any states that are degenerate with them. Those within 0.3 eV can differ, since a flatter band nearby can outweigh that state.", "These states are calculated without spin–orbit coupling, which would split I 5p.", "The remaining notes are on the crystal's structure and ground state.", "The gap in r²SCAN+rVV10 is typically 20 to 30% too narrow, by our tests.", "With spin–orbit coupling a gap in r²SCAN+rVV10 is usually too narrow, so it needn't be nearer the real one than the gap without."], "caution": "Some of these results are doubtful; see the notes after them.", "values": {"filled_shells": {"Al 3p": {"electrons_per_atom": 0.7, "centre_eV": -4.91, "lower_mark_eV": -7.9, "upper_mark_eV": -2.3}, "O 2p": {"electrons_per_atom": 5.1, "centre_eV": -4.37, "lower_mark_eV": -8.3, "upper_mark_eV": -1.3}, "H 1s": {"electrons_per_atom": 0.4, "centre_eV": -7.3, "lower_mark_eV": -9.1, "upper_mark_eV": -3.5}, "I 5p": {"electrons_per_atom": 5.6, "centre_eV": -0.39, "lower_mark_eV": -0.8, "upper_mark_eV": -0.1}}, "shares_within_0.3_eV_of_the_valence_band_top_percent": {"I 5p": 92, "O 2p": 5, "H 1s": 2, "the rest": 1}, "shares_within_0.3_eV_of_the_conduction_band_bottom_percent": {"H 1s": 52, "O 2p": 3, "Al 3p": 2, "I 5p": 1, "the rest": 42}, "shares_of_the_highest_filled_state_percent": {"I 5p": 92, "O 2p": 5, "H 1s": 2, "the rest": 1}, "shares_of_the_lowest_empty_state_percent": {"H 1s": 54, "O 2p": 2, "I 5p": 1, "the rest": 43}}, "structure": {"cell": {"a": 9.546, "b": 13.448, "c": 5.171, "beta": 121.73}, "sites": [["Al", "4e", 0, 0.0489, 0.25], ["O", "8f", 0.122, 0.0396, 0.6691], ["O", "8f", 0.1388, 0.1605, 0.2743], ["H", "8f", 0.0899, 0.2127, 0.1187], ["H", "8f", 0.2239, 0.072, 0.8126], ["H", "8f", 0.2454, 0.1457, 0.2997], ["I", "4e", 0, 0.6468, 0.25]], "relaxed_in": "r²SCAN+rVV10", "starting_structure": "a calculated one from the Alexandria database"}, "ground_state": {"method": "r²SCAN+rVV10", "program": "our DFT code", "energy_above_hull_meV_per_atom": 0, "magnetic_order": "none"}, "notes_on_the_results": {"notes": ["The rest of the states lies in shells that aren't named, such as most elements' outer s, or in no orbital, as between the atoms. At the conduction-band bottom it is so large that the named shells are a poor description."]}, "run_times": {"this_property": ["Our DFT code, r²SCAN+rVV10 single point with density of states (24 atoms, 5×5×5 k-mesh, 12×12×12 k-mesh for the density of states): 78 s on 16 vCPUs (Intel Xeon)."]}}